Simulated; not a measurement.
{"property": "binding energies and charge levels of a defect pair", "host": "4H-SiC", "formula": "SiC", "space_group": "P6_3mc", "defect": "As on a site of Si next to Ge on a site of Si", "symbol": "As_Si–Ge_Si", "method": "The defects' values and the gaps are calculated by DFT, and not measured. The main ones are the hybrid HSE06's, with r²SCAN's beside them where those were obtained. The program is the DFT code, a plane-wave PAW code, at 420 eV, with one mean-value k-point in each supercell. In every functional the cell is held at r²SCAN's lattice, and the host's sites and the distances between them are r²SCAN's. At each charge r²SCAN relaxed many starts in the small cell (sites, bonds made or broken, spins and random moves), and the best of those in the main cell. HSE06 then relaxed the best few at the charges that might be stable, with further starts where a carrier might settle on one atom. In the main cell the lowest states' energies add r²SCAN's change from that k-point to a 2×2×2 mesh. Charged cells have Kumagai and Oba's correction (Phys. Rev. B 89, 195205), by our own code, with the static permittivity. Band edges are the perfect crystal's in the same functional, a hybrid's from a coarse mesh plus r²SCAN's change to a fine one, and they aren't shifted to the measured gap. As a check of the size, r²SCAN's lowest structures were relaxed again in the large cell. There is no spin–orbit coupling, dispersion term or vibrational energy. Each run's spin is collinear and fixed. Open shells with no net spin were tried only on dangling bonds in a covalent crystal, or where some moments had turned over by themselves. Holes on separate anions were mostly tried only with parallel spins, so their net spin is undecided.", "known_error": "Against 60 measured levels of pairs, most of them in Si and none a deep one in an oxide, this method's HSE06 missed by 0.09 eV on average and by at most 0.42, so close levels or spins may be in the wrong order, and 14 of the 60 came out metastable or at or beyond a band's edge. Against 18 measured binding energies HSE06 missed by 0.21 eV on average and by at most 0.74, nearly always binding too strongly. Other functionals' values weren't checked against measurements. Levels in wide-gap oxides and nitrides are probably less sure, since they move with the share of exact exchange. The large cell moved about 95% of r²SCAN's levels and bindings by 0.09 eV or less, though it tends to move a layered host's further. Searching 61 defects again, with three times the random moves, found a lower state in HSE06 for 5 of them, by 0.2 to 0.5 eV, and at 7 of 183 stable charges.", "definitions": "The two parts are nearest neighbours of their kinds of site, and an interstitial lies beside its partner or on an atom beside it. A binding energy is the separate parts' energy less the pair's, so it's positive where they attract. At a fixed charge the parts share it in the cheapest way that their counted states allow, which may leave a hole (h⁺) or an electron (e⁻) to the crystal. At a given Fermi level each has its own stable charge, and electrons come and go at that level. A neutral defect is the lowest of its neutral state and its charged ones with their carriers given to the crystal, at the band's edge or self-trapped. Each charge has the lowest sites, shape and spin that were found for it, so a level may join states on unlike sites. Levels are thermodynamic. Stable charges, structures and unlabelled values are HSE06's. A level at or just beyond an edge is of a localised state, and may lie inside the real gap, above all where HSE06's is too narrow. Another functional's values are for the same charges, from its own valence band, and may lie outside its own gap. They're left out where no such state was obtained in it, or its lowest isn't counted. A state isn't counted if a carrier has over 30% of its weight spread on the far half of the atoms, so shallow, hydrogen-like levels are missing, and such a donor or acceptor shows as charged across the gap. Nor is one in which the host breaks down at an extreme charge, by joining its anions with more holes than the parts bring or by further atoms leaving their sites, though most that have a milder charge's shape do count, as do most pairs with v_O at +2. Such states weren't searched in full. A state's energy is its cell's less the perfect cell's, with its electrons exchanged at the valence band's top and no reservoir for its atoms. Its nearest atoms are in Å from its middle. An atom's moment is the spin in its share of the cell, which can be a neighbour's dangling bond's. A small v is a vacancy.", "notes_with_values_in_HSE06_unless_they_name_another_method": [], "band_gap_eV": {"HSE06": 3.14, "r2SCAN": 2.6}, "binding_energies": {"at_fixed_charge": [{"reaction": "As_Si(+1) + Ge_Si(0) → As_Si–Ge_Si(+1)", "binding_eV": {"HSE06": 0.0, "r2SCAN": 0.0, "r2SCAN_in_the_large_cell": 0.0}}], "by_fermi_level_in_HSE06": [{"fermi_level": "the valence band's top", "reaction": "As_Si(+1) + Ge_Si(0) → As_Si–Ge_Si(+1)", "binding_eV": {"HSE06": 0.0}}, {"fermi_level": "mid-gap", "reaction": "As_Si(+1) + Ge_Si(0) → As_Si–Ge_Si(+1)", "binding_eV": {"HSE06": 0.0}}, {"fermi_level": "the conduction band's bottom", "reaction": "As_Si(+1) + Ge_Si(0) → As_Si–Ge_Si(+1)", "binding_eV": {"HSE06": 0.0}}], "between_neutral_defects_in_HSE06": {"binding_eV": {"HSE06": 0.0}, "with_their_carriers_in_the_crystal": ["As_Si–Ge_Si(+1)", "As_Si(+1)"]}, "further_apart_in_r2SCAN": {"charge": 1, "about": "Some pairings beyond nearest neighbours, on the nearest pair's kinds of site, each relaxed once at its spin, with no search. A negative energy means that it's bound more strongly.", "pairings": [{"sites_apart_Å": 4.36, "energy_above_the_nearest_pair_eV": {"r2SCAN": -0.01}}]}}, "stable_charges_in_HSE06": [1], "charge_transition_levels": [], "parts_alone": {"As_Si": {"stable_charges_in_HSE06": [1], "charge_transition_levels": []}, "Ge_Si": {"stable_charges_in_HSE06": [0], "charge_transition_levels": []}}, "states": [{"method": "HSE06, with r²SCAN's change to the finer mesh in its energy", "charge": 1, "stable_for_fermi_levels_eV": [0.0, 3.14], "net_spin_μB": 0, "structure": "One As lies on a 4-fold site of Si, with 4 C at 1.91 to 1.92 Å. One Ge lies on a 4-fold site of Si, with 4 C at 1.94 to 1.98 Å. Those two atoms are 3.13 Å apart.", "energy_eV": {"HSE06": -7878.45}, "of_which_Kumagai_Oba_correction_eV": 0.277, "nearest_atoms": ["As 0.78 -0.45 1.28", "Ge -0.78 0.45 -1.28", "C -0.80 0.46 0.69", "C 0.77 -0.45 3.20", "C 0.77 -2.25 0.63", "C 2.34 0.46 0.63", "C -0.77 2.29 -1.91", "C -2.37 -0.48 -1.91", "C 0.82 -0.48 -1.90"], "next_state_found": {"method": "HSE06, with r²SCAN's change to the finer mesh in its energy", "higher_by_eV": {"HSE06": 0.04}, "net_spin_μB": 0, "structure": "One As lies on a 4-fold site of Si, with 4 C at 1.92 Å. One Ge lies on a 4-fold site of Si, with 4 C at 1.94 to 1.97 Å. Those two atoms are 3.13 Å apart."}}], "search": {"charges_tried": [-1, 0, 1, 2, 3], "r2SCAN_relaxations_in_the_small_cell": 293, "r2SCAN_relaxations_in_the_main_cell": 10, "HSE06_relaxations": 3}, "host_crystal": {"lattice": "relaxed in r²SCAN", "primitive_cell_Å": ["3.0775 0.0000 0.0000", "-1.5388 2.6652 0.0000", "0.0000 0.0000 10.0765"], "atoms_Å": ["Si 0.0000 0.0000 10.0762", "Si 0.0000 0.0000 5.0380", "Si 0.0000 1.7768 2.5194", "Si 1.5388 0.8884 7.5577", "C 0.0000 0.0000 1.8885", "C 0.0000 0.0000 6.9268", "C 0.0000 1.7768 4.4143", "C 1.5388 0.8884 9.4526"], "static_permittivity_in_r2SCAN_xx_yy_zz": [9.7, 9.7, 10.4], "supercells": {"small": {"atoms": 96, "nearest_image_Å": 10.7}, "main": {"atoms": 160, "nearest_image_Å": 12.3, "matrix": [[0, 4, 0], [2, -1, -1], [-5, -2, 0]], "k_point": [0.188, 0.145, 0.25]}, "large": {"atoms": 320, "nearest_image_Å": 15.9}}}, "run_times": ["search of many r²SCAN relaxations, four at a time, in the small cell, 8 runs (96 atoms): 588 to 2,219 s each on 16 vCPUs (AMD EPYC, Intel Xeon).", "r²SCAN relaxation, in the main cell, 15 runs: 27 to 65 s each on 8 vCPUs (AMD EPYC, Intel Xeon).", "HSE06 band edges, in the primitive cell (8 atoms): 8 s on 32 vCPUs (AMD EPYC).", "r²SCAN band edges, in the primitive cell, 2 runs (8 atoms): 6 to 10 s each on 32 vCPUs (AMD EPYC).", "HSE06 relaxation, in the main cell, 4 runs: 5 s each on one H100.", "r²SCAN single point, in the main cell on 2×2×2 k-points, 11 runs: 33 to 47 s each on 16 vCPUs (AMD EPYC).", "r²SCAN single point, in the main cell, 3 runs: 24 to 25 s each on 8 vCPUs (AMD EPYC).", "r²SCAN relaxation, in the large cell: 31 s on 32 vCPUs (AMD EPYC).", "r²SCAN relaxation, in the large cell: 5 s on one H100."]}